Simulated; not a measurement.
{"step": "SiH2Cl2* → SiHCl2* + H*", "covered_by": "CH2CHCH2*, 3 in the cell, or 2.9 a nm²", "face": "δ-Ni₂Si(100)", "about": "Part of a network of reactions for the thermal atomic layer deposition of Ni2Si on itself. The slab was cut from the crystal at rev-vdW-DF2's lattice (a = 5.016, b = 3.715, c = 7.040 Å), and is 6.9 Å thick, with its lowest 44% of atoms held and Ni outermost. In rev-vdW-DF2 it had the lowest surface energy, by only 1 to 3%, of 57 endings of 9 low-index faces that aren't polar, each in its smallest cell, at chemical potentials midway between those of the film's equilibria with its two neighbouring solids. In rev-vdW-DF2's tests of this slab with Cl, CO and an adatom, a finer k-mesh than the energies' moved an energy of adsorption by up to 0.007 eV (0.5%), a wider cell (where the site was the same) by 0.009 eV (0.7%), and more held layers by 0.07 eV (5.0%), where the percentages are of those energies' mean size. The film is taken to be this form of the crystal, though it may grow in another, or be amorphous.", "method": "Plane-wave PAW DFT in our DFT code. rev-vdW-DF2 made the structures and vibrations, from starts that learned potentials proposed, and r²SCAN+rVV10, optB88-vdW and RPBE are single points on those structures. optB88-vdW is close kin to rev-vdW-DF2, so their agreement shows little. RPBE has no dispersion, so it binds large fragments too weakly, to the slab and to each other. A star marks what is adsorbed. Energies are electronic, with no zero-point energy unless they say so. PET-MAD ran with D3 dispersion. The slab is Ni48Si24, with its lowest 32 atoms held, in a cell of 1.05 nm² by 22.5 Å, with a dipole correction. Its k-mesh is 2×2 shifted for structures and 3×3 for energies, which are extrapolated from a Gaussian smearing of 0.2 eV. Each energy had a search for lower electronic states. rev-vdW-DF2's also tested for a magnet, and the other methods have spin only where it found one. In a bond or a structure the slab's atoms are marked (s) and the layer's (l), and z is from the slab's highest atom under the layer alone. Atoms count as bonded within 1.22 times the sum of their covalent radii plus 0.1 Å, and hollows of different stacking aren't told apart. Wavenumbers are with the slab held still, so by the reduced mass the stretch of a bond to one of its atoms is too low, by up to about half where that atom is much the lighter. The layer is held still too, so the stretch of a heavy atom's bond to one of its light atoms can be several times too low. The layer's copies are spectators, and whatever the equation names is added to them. Every structure has that same count, which stay whole on the slab but are arranged anew, and its energy is taken against the layer alone, as its own search arranged it, which needn't be the lowest way. What is added can squeeze the spectators into the rest of a small cell, which can cost more than on a wide face at this coverage. Only a metal atom that is added, bare or in a complex, may bond to spectators, and not if one of its ligands is their like. Any other bond to one counts as another species, and so as another step. Whether such a layer would form, or last at a process's temperature, isn't tested here. Each reactant and product is at its lowest found, in a cell of its own with the whole layer. But SiH2Cl2* was sought by landing the free molecule, so a lower form may lie behind a barrier. A path may pass through such a form, and the values still count from the given one.", "the_layer_alone_in_rev-vdW-DF2": {"copies_by_their_bonds": {"C to 1 Ni (×3)": 3}}, "search": "The learned potential PET-MAD began 18 scans and 40 guesses with the bonds half made, tried tops in 64 further arrangements of the spectators, and refined the lowest. DFT tried 2 of its lowest paths, and a lower one may exist. Moves between sites, of the spectators too, are taken to be faster than the step.", "known_errors": ["Against 15 barriers of small molecules on Ru, Rh, Ir and NiAl, derived from measurements (three are those of functionals that match molecular beams, one of them RPBE), the mean absolute error was 0.41 eV (46% of the mean size) in rev-vdW-DF2, 0.50 (55%) in r²SCAN+rVV10, 0.35 (39%) in optB88-vdW and 0.16 (18%) in RPBE. On average rev-vdW-DF2 put the 7 from the gas 0.56 eV (77%) too low, the 5 splittings on the surface 0.29 eV (31%) too low and the 3 recombinations 0.28 eV (22%) too high. In rev-vdW-DF2, 29 differences between them of over 0.2 eV (0.87 on average) were 58% off, and 86% had the right sign. So rev-vdW-DF2 missed our pass mark (0.2 eV and 25%, with differences under 50% off and 85% right in sign). RPBE met it. Trends between faces are barely tested. No measured case had a halogen, a precursor or a large ligand, or was on Mo or a silicide.", "That check is of clean faces. Among spectators only two values were checked, water's binding among O on Ru and CO's barrier to burning among O on Rh (with 0.44 of a layer, against the measured 0.5), and the mean absolute error was 0.18 eV (20% of the mean size) in rev-vdW-DF2, 0.33 (37%) in r²SCAN+rVV10, 0.18 (21%) in optB88-vdW and 0.27 (30%) in RPBE. These are too few for a pass.", "A lower arrangement may exist. A fragment that is no step's reactant has seldom had such a start.", "Of 161 random states and tops on covered faces, a search twice as long from another seed found one lower by over 0.1 eV for 29 (18%), by 1.12 eV at most, and only a higher one for 25. It found one for 1 of the 2 that had none.", "In 14 random cases with no spin in the narrower cells, VASP's r²SCAN+rVV10 gave the saddles' heights over their two ends within 0.008 eV of this program's on average (1.0% of their mean size), and 0.04 eV at worst."], "outcome": "The top is a saddle that was converged on DFT's forces, with a negative curvature along its mode. DFT relaxations from its two sides gave the structures before and after it. Those could stop at 0.05 eV/Å, so either may be a shelf and no true minimum.", "top_above_the_reactants_eV": {"covered": {"rev-vdW-DF2": 0.02, "r²SCAN+rVV10": 0.05, "optB88-vdW": -0.03, "RPBE": 0.05, "range": "0.08 eV, of values near zero (0.08 eV without RPBE)"}, "clean": {"rev-vdW-DF2": 0.05, "r²SCAN+rVV10": 0.08, "optB88-vdW": 0.08, "RPBE": 0.08}}, "top_above_the_free_molecule_eV": {"covered": {"rev-vdW-DF2": -1.27, "r²SCAN+rVV10": -1.51, "optB88-vdW": -1.23, "RPBE": 0.01, "range": "1.52 eV, 151% of their mean size (0.28 eV without RPBE)", "signs": "too near zero to tell"}, "clean": {"rev-vdW-DF2": -1.79, "r²SCAN+rVV10": -2.08, "optB88-vdW": -1.64, "RPBE": -0.94}}, "top_above_the_products_eV": {"covered": {"rev-vdW-DF2": 0.11, "r²SCAN+rVV10": 0.04, "optB88-vdW": 0.12, "RPBE": -0.05, "range": "0.17 eV, of values near zero (0.08 eV without RPBE)"}, "clean": {"rev-vdW-DF2": 0.26, "r²SCAN+rVV10": 0.36, "optB88-vdW": 0.16, "RPBE": 0.15}}, "reaction_energy_eV": {"covered": {"rev-vdW-DF2": -0.09, "r²SCAN+rVV10": 0.01, "optB88-vdW": -0.15, "RPBE": 0.11, "range": "0.26 eV, of values near zero (0.16 eV without RPBE)", "signs": "differ, but only by RPBE's"}, "clean": {"rev-vdW-DF2": -0.21, "r²SCAN+rVV10": -0.29, "optB88-vdW": -0.08, "RPBE": -0.07}}, "rise_of_the_top_from_the_clean_face_eV": {"rev-vdW-DF2": 0.52, "r²SCAN+rVV10": 0.57, "optB88-vdW": 0.41, "RPBE": 0.94, "range": "0.53 eV, 87% of their mean size (0.16 eV without RPBE)", "signs": "agree"}, "entrance": "PET-MAD pressed the molecule through the layer onto the slab and lifted it off in several ways, and DFT relaxed only the highest point of the lowest one or two, with the height of its centre held and springs that keep its bonds from stretching far, which can raise it. A point whose layer then moved by over 0.8 Å is passed over, so the easiest way in may be lower. It lay 4.6 Å from the slab, and at -0.26 eV against the free molecule in rev-vdW-DF2. So no clear barrier over the gas was seen, but the potential may hide one further in. The layer moved by up to 0.3 Å in that relaxation, so a point further in may lie higher.", "rates": {"about": "By transition-state theory, at kT/h over the highest in free energy of the top and the two sides, with no tunnelling, diffusion or count of equivalent paths. Where two fragments meet, a constant is per site, and is to be multiplied by both coverages. The adsorbate's atoms vibrate harmonically on a rigid slab, with imaginary modes and those under 50 cm⁻¹ raised to that, which understates the entropy of what is loosely bound. They leave out the layer's own vibrations and the entropy of its arrangements.", "°C": [200, 300, 400], "forward": {"rev-vdW-DF2_zero_point_change_to_the_top_eV": -0.04, "rev-vdW-DF2_prefactor_over_the_top_at_300_°C_per_s": "6.2e+12", "log10_rate_constant_per_s": {"rev-vdW-DF2": [12.9, 12.9, 12.9], "r²SCAN+rVV10": [12.5, 12.6, 12.7], "optB88-vdW": [13.0, 13.1, 13.1], "RPBE": [11.8, 12.2, 12.4], "range": [1.2, 0.9, 0.7], "range_without_RPBE": [0.5, 0.5, 0.4]}}, "backward": {"rev-vdW-DF2_zero_point_change_to_the_top_eV": -0.06, "rev-vdW-DF2_prefactor_over_the_top_at_300_°C_per_s": "3.8e+12", "log10_rate_constant_per_s": {"rev-vdW-DF2": [12.0, 12.1, 12.2], "r²SCAN+rVV10": [12.7, 12.7, 12.7], "optB88-vdW": [11.4, 11.7, 12.0], "RPBE": [13.0, 13.1, 13.1], "range": [1.6, 1.4, 1.1], "range_without_RPBE": [1.3, 1.0, 0.7]}}, "from_the_gas": {"about": "Of an ideal gas that is trapped at every collision, and then either leaves or takes this step, on 15 sites a nm². It assumes a free way to where the path begins, which may be a ready hole in the layer, so the real chance may be orders of magnitude lower.", "collisions_per_site_and_s_at_10_Pa": [8000.0, 7300.0, 6700.0], "log10_chance_per_collision_if_the_way_in_is_free": {"rev-vdW-DF2": [0.0, 0.0, 0.0], "r²SCAN+rVV10": [0.0, 0.0, 0.0], "optB88-vdW": [0.0, 0.0, 0.0], "RPBE": [-5.0, -4.7, -4.4], "range": [5.0, 4.7, 4.4], "range_without_RPBE": [0.0, 0.0, 0.0]}}}, "in_rev-vdW-DF2": {"apart": {"SiH2Cl2*": "Si to 2 Ni; H to 1 Ni (×2)", "SiHCl2*": "Si to 1 Ni", "H*": "H to 2 Ni"}, "along_the_path": {"before": {"eV_against_the_top_on_the_structures_mesh": 0.0, "parting_Si2–H4_Å": 1.81, "bonded": "Si to 2 Ni; H to 1 Ni (×2)"}, "top": {"eV_against_the_top_on_the_structures_mesh": 0.0, "parting_Si2–H4_Å": 1.95, "bonded": "Si to 2 Ni; H to 1 Ni (×2)"}, "after": {"eV_against_the_top_on_the_structures_mesh": -0.02, "parting_Si2–H4_Å": 2.31, "bonded": "Si to 2 Ni; H to 1 Ni; H to 1 Ni and 1 Si"}}, "at_the_top": {"bonds_to_the_slab_Å": {"Si2–Ni(s)": [2.22, 2.24], "H3–Ni(s)": [1.59], "H4–Ni(s)": [1.54]}, "own_bonds_Å": {"Cl1–Si2": 2.09, "Si2–H3": 1.72, "Si2–Cl5": 2.09}, "bader_charge_e": -0.19, "bader_charges_e": {"Cl1": -0.74, "Si2": 1.97, "H3": -0.45, "H4": -0.24, "Cl5": -0.74}, "work_function_eV": {"the_layer_alone": 4.24, "with_it": 4.65}, "wavenumbers_cm-1": "177i 67 92 119 130 142 259 291 463 490 513 571 966 1578 1709", "to_the_nearest_spectators_Å": ["Cl1–H(l) 2.54", "Cl5–H(l) 2.60", "H3–H(l) 2.72"], "structure_Å": "Cl1 0.00 0.00 2.90; Si2 -1.41 0.81 1.58; H3 -2.57 -0.47 1.59; H4 -0.16 2.12 0.86; Cl5 -2.36 2.17 2.85; Ni(s) -0.74 1.48 -0.42; Ni(s) -2.48 -0.36 0.00; H(l) 0.93 -2.32 2.41; H(l) -4.82 2.93 2.45; H(l) -4.82 -1.99 1.79"}}, "notes": ["Where a top lies below the reactants or the products, the barrier is only the rise to the higher of those."], "doubts": ["Some of these results are doubtful; see the notes after them."], "notes_on_the_results": {"doubts": ["On PET-MAD 42 of 112 starts of SiH2Cl2* on the clean face broke up, so it may split as it lands. Its state is only the lowest that stayed whole."]}, "run_times": ["a search for a fragment's layers with the learned potential PET-MAD (152 atoms): 7,235 s on 16 vCPUs (AMD EPYC).", "anneals by molecular dynamics, and relaxations with a learned potential, and not DFT (96 atoms): 108 s on one shared H100.", "relaxations with a learned potential, and not DFT (96 atoms): 2 s on one shared H100.", "rev-vdW-DF2 relaxation of a slab in our DFT code, 5 runs (96 atoms): 102 to 288 s each on 16 vCPUs (AMD EPYC).", "rev-vdW-DF2 single point on a slab in our DFT code, with a search for lower electronic states, 4 runs (96 to 101 atoms): 37 to 431 s each on 16 vCPUs (AMD EPYC, Intel Xeon).", "a search for a fragment's poses with the learned potential PET-MAD (77 atoms): 898 s on 16 vCPUs (AMD EPYC).", "a search for a step's saddles with the learned potential PET-MAD, 2 runs (77 to 101 atoms): 380 to 680 s each on 16 vCPUs (AMD EPYC).", "a search for a fragment's poses among spectators with the learned potential PET-MAD (101 atoms): 865 s on 16 vCPUs (AMD EPYC).", "rev-vdW-DF2 search for a saddle and its ends in our DFT code, with the learned potential PET-MAD choosing the steps (101 atoms): 386 s on 16 vCPUs (AMD EPYC).", "r²SCAN+rVV10 single point on a slab in our DFT code, with a search for lower electronic states, 2 runs (96 to 101 atoms): 122 to 152 s each on 16 vCPUs (AMD EPYC).", "optB88-vdW single point on a slab in our DFT code, with a search for lower electronic states, 2 runs (96 to 101 atoms): 45 to 81 s each on 16 vCPUs (AMD EPYC).", "RPBE single point on a slab in our DFT code, with a search for lower electronic states, 2 runs (96 to 101 atoms): 49 to 195 s each on 16 vCPUs (AMD EPYC, Intel Xeon).", "rev-vdW-DF2 force constants of an adsorbate by finite differences in our DFT code (101 atoms): 1,170 s on 16 vCPUs (Intel Xeon)."]}